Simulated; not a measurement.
{"what": "Modifying a surface, as before an etch: added Cl, on bare Pd(111)", "coverage": "3 Cl atoms in the cell, which is 3.8 per nm², or 1/4 for each (1×1) cell of the unreconstructed face", "series": "The coverage changes, through 1, 3, 4, 6, 9 and 12 in the cell.", "method": "Plane-wave PAW DFT in our DFT code, with a smooth cutoff centred on 570 eV, a shifted 4×4 mesh, a dipole correction, and Gaussian smearing of 0.2 eV, extrapolated to zero. Slabs and gases were relaxed in r²SCAN+rVV10. RPBE and rev-vdW-DF2 are single points on the r²SCAN+rVV10 structures and lattice, and of those only rev-vdW-DF2 has dispersion. The cell keeps the untreated lattice, so a modified layer can be strained. Energies have no zero-point, thermal or spin–orbit terms, and none is a barrier. Each slab's energy had a search for lower electronic states, spin-polarised ones included. Each gas is the lowest of a few shapes, in each functional's own lowest spin, which needn't be the measured ground state.", "starting_surface": "Pd₆₀, over 78.6 Å². The slab was cut from the bulk crystal, with 5 atomic layers. The lowest 2 are held at the bulk's places.", "search": "Basin hopping with short anneals, on the learned potentials PET-MAD-XS and PET-MAD-S (1.6), which have no spin, tried 9,746 structures, with the added atoms on the surface, in its bonds and beneath it. The lowest structures with other added elements were also tried here, first on a learned potential. The surface's own atoms could move, but none was added or lost. A structure didn't count if a molecule had come off, if two like added atoms had bonded, if one lay among the held atoms, or if it stood over 6 Å above the starting top. DFT calculated 12 of them and relaxed 4, with PET-MAD-S choosing the optimiser's steps. The lowest in this cell needn't be the real surface's form, nor one that it can reach.", "known_errors": "This kind's check against measurements passed for structures, and missed for energies and levels. In r²SCAN+rVV10, 25 bond lengths of adatoms on metals, Si and Ge were off by a mean 1.3% (0.03 Å), and the commonest site was right in all 30 layers, though for I on Ni(100) the lowest structure was a rebuilt one, and not the measured overlayer. It overbound H, O, Cl and I on metals by a mean 12% of the bond to the free atom (0.41 eV in 14 cases, against a mark of 8%), and by 28% in the four with a halogen. On those 14, rev-vdW-DF2 erred by 12% and RPBE by 5%. They take the lowest calculated coverage, which can be below the measured one. In r²SCAN+rVV10, eight changes of a work function, ionisation energy or electron affinity were off by a mean 38% (0.51 eV, against a mark of 25%), and 11 of 12 measured signs were right. The largest error was 87% (2.6 eV), for O on diamond, where the search found a rebuilt layer that the real surface needn't have. Against nine measured enthalpies of reactions among main-group gases, the bare electronic energies were off by a mean 2% (0.16 eV) in r²SCAN+rVV10, 8% in RPBE, 5% in rev-vdW-DF2 and 2% in HSE06. Against four of tungsten's fluorides, which also lack spin–orbit coupling, r²SCAN+rVV10 overbound by a mean 7% (0.9 eV). Removal energies haven't been checked against measurements, and aren't etch rates. They can jump by several eV between coverages, with how well the hole heals. Of about 1,600 whose remaining atoms another calculation also reached, a fifth were over 10% lower with the rest in its lowest known form. RPBE's removal energies can be far below the others'. In one test each on Si, TiN and HfO₂, relaxing the slabs in RPBE at its own volume raised them by 1, 5 and 19% (up to 0.65 eV), which closed under a fifth of that difference. A second search, twice as hard and from another seed, ended over 0.05 eV a cell above or below the first in 3 of 78 plain overlayers, and in 33 of 76 rebuilt layers. Those 33 differed by a median 3% of the mean reaction energy (0.04 eV), and four by over 10%. On the same structures and one k-point, VASP differed from our DFT code by a mean 0.7% in both 173 reaction energies (0.01 eV) and 100 removal energies (0.03 eV).", "doubts": ["Some of these results are doubtful; see the notes after them."], "lowest_structure_in_r²SCAN+rVV10": "The added atoms lie on the surface, and break none of its back bonds.", "reaction_energies_eV (negative is downhill)": [{"reaction": "1/2 Cl₂(g) → Cl(surface)", "mean_from_the_starting_surface": {"r²SCAN+rVV10": -2.11, "RPBE": -1.28, "rev-vdW-DF2": -1.81}, "methods_on_its_sign": "they agree", "mean_from_1_to_3_in_the_cell": {"r²SCAN+rVV10": -2.11, "RPBE": -1.26, "rev-vdW-DF2": -1.79}}, {"reaction": "Cl(g) → Cl(surface)", "mean_from_the_starting_surface": {"r²SCAN+rVV10": -3.42, "RPBE": -2.57, "rev-vdW-DF2": -3.22}, "methods_on_its_sign": "they agree"}, {"reaction": "HCl(g) → Cl(surface) + 1/2 H₂(g)", "mean_from_the_starting_surface": {"r²SCAN+rVV10": -1.15, "RPBE": -0.37, "rev-vdW-DF2": -0.95}, "methods_on_its_sign": "they agree"}], "taking_off_an_atom": {"about": "The energy to take one atom of the surface into the gas, alone or with ligands from within 5 Å. PET-MAD-S ranked up to 12 unlike atoms that have enough within that reach, mostly with only their own and the nearest others, and DFT relaxed what the easiest of those left behind. That had no further search, so each value is an upper bound on its reaction's energy in this cell. A lone atom was taken from a modified site. Bonds and moves are net changes, since a like atom can drop into the hole. Only these products were tried.", "from_this_surface": [{"leaves_as": "Pd(g)", "its_unpaired_electrons_in_r²SCAN+rVV10": 0, "energy_eV": {"r²SCAN+rVV10": 5.26, "RPBE": 3.52, "rev-vdW-DF2": 4.7}, "methods_on_the_sign": "they agree", "bonds_cut": {"Pd–Pd": 9, "Pd–Cl": 1}, "atoms_tried": 1, "largest_move_of_the_rest_Å": 0.3, "doubts": ["Some of these results are doubtful; see the notes after them."], "notes_on_the_results": {"doubts": ["It's magnetic in r²SCAN+rVV10 (23.5 μB over all atoms) but hardly or not at all in RPBE, so that may be r²SCAN's known excess of magnetism.", "In r²SCAN+rVV10 the program warned of: unconfirmed state.", "In RPBE the program warned of: unconfirmed state.", "In rev-vdW-DF2 the program warned of: unconfirmed state."]}}, {"leaves_as": "PdCl₂(g)", "its_unpaired_electrons_in_r²SCAN+rVV10": 2, "energy_eV": {"r²SCAN+rVV10": 6.04, "RPBE": 3.46, "rev-vdW-DF2": 5.35}, "methods_on_the_sign": "they agree", "bonds_cut": {"Pd–Pd": 9, "Pd–Cl": 6}, "its_ligands": "It had none of its 2 ligands, and took 2 from other atoms.", "atoms_tried": 2, "largest_move_of_the_rest_Å": 0.13, "doubts": ["Some of these results are doubtful; see the notes after them."], "notes_on_the_results": {"doubts": ["It's magnetic in r²SCAN+rVV10 (23.6 μB over all atoms) but hardly or not at all in RPBE, so that may be r²SCAN's known excess of magnetism.", "In r²SCAN+rVV10 the program warned of: unconfirmed state.", "In RPBE the program warned of: unconfirmed state.", "In rev-vdW-DF2 the program warned of: unconfirmed state."]}}], "from_the_starting_surface": [{"leaves_as": "Pd(g)", "its_unpaired_electrons_in_r²SCAN+rVV10": 0, "energy_eV": {"r²SCAN+rVV10": 5.48, "RPBE": 3.9, "rev-vdW-DF2": 4.99}, "methods_on_the_sign": "they agree", "bonds_cut": {"Pd–Pd": 9}, "atoms_tried": 1, "largest_move_of_the_rest_Å": 0.06, "doubts": ["Some of these results are doubtful; see the notes after them."], "notes_on_the_results": {"doubts": ["It's magnetic in r²SCAN+rVV10 (23.8 μB over all atoms) but hardly or not at all in RPBE, so that may be r²SCAN's known excess of magnetism.", "In r²SCAN+rVV10 the program warned of: unconfirmed state.", "In RPBE the program warned of: unconfirmed state.", "In rev-vdW-DF2 the program warned of: unconfirmed state."]}}]}, "the_modified_layer": {"about": "All in r²SCAN+rVV10, as means over each group. For the surface's own atoms, two numbers are the values before and after the modification. Bonds are judged by distance. A back bond joins two of the starting surface's atoms, other than H and terminal groups, and counts as broken once it's 25% longer or another atom has gone into it. ICOHP (more negative for a stronger covalent bond, and not a bond energy) and the bond order ICOBI come from our DFT code's own, still provisional projection, and compare only between bonds of the same elements. Bader's charges are left out where their basins are in doubt. Löwdin's depend on the projection, and show only trends.", "added_atoms": [{"atoms": "3 Cl, bonded to 3 Pd, in an fcc hollow", "height_over_those_Å": 1.83, "Bader_charge_e": -0.4, "Löwdin_charge_e": -0.28, "Cl–Pd": {"length_Å": 2.444, "ICOHP_eV": -1.61, "ICOBI": 0.24}}], "lowest_and_highest_added_atom_over_the_starting_top_Å": [1.85, 1.85], "mean_distance_to_the_nearest_like_added_atom_Å": {"Cl": 5.5}, "the_surface's_atoms": [{"atoms": "9 Pd, bonded to 1 Cl of the added atoms", "rise_Å": 0.02, "Bader_charge_e": [-0.04, 0.11], "change_of_Löwdin_charge_e": 0.13, "size_of_the_Hirshfeld_moment_μB": [0.35, 0.39], "back_bonds_an_atom": {"before": 9.0, "kept": 9.0}, "kept_back_bonds": {"to": "Pd", "length_Å": [2.754, 2.753], "ICOHP_eV": [-0.91, -0.85], "ICOBI": [0.171, 0.153]}}], "broken_back_bonds_in_the_cell": 0, "the_cell's_net_and_summed_absolute_moments_μB": {"before": [24.22, 24.2], "after": [24.39, 24.5]}}, "levels_eV": {"work_function_before_and_after": {"r²SCAN+rVV10": [5.26, 5.58], "RPBE": [5.03, 5.33], "rev-vdW-DF2": [5.5, 5.66]}, "its_change": {"r²SCAN+rVV10": 0.33, "RPBE": 0.3, "rev-vdW-DF2": 0.16}}, "other_structures": {"others_that_r²SCAN+rVV10_relaxed_to_within_0.01_to_0.2_eV_a_cell": 2, "some_with_other_sites_or_bonds (which needn't be the next lowest)": [{"r²SCAN+rVV10_energy_above_this_one_eV_a_cell": 0.38, "added_atoms": "3 Cl bonded to 3 Pd. Broken bonds of the surface's own: 12. New ones: 12."}]}, "structure": {"about": "Relaxed in r²SCAN+rVV10, in Cartesian Å, and without its 36 deepest atoms.", "cell": [[9.529, 0.0, 0.0], [-4.765, 8.253, 0.0], [0.0, 0.0, 28.0]], "added": ["Cl 0.00 2.75 12.83", "Cl 4.77 0.00 12.83", "Cl 4.77 5.50 12.83"], "others": ["Pd -0.81 4.15 11.00", "Pd -0.81 6.85 11.00", "Pd 3.96 4.10 11.00", "Pd -3.15 5.50 11.00", "Pd 3.96 1.40 11.00", "Pd 1.62 2.75 11.00", "Pd 3.96 6.90 11.00", "Pd 6.38 0.00 11.00", "Pd 8.72 1.35 11.00", "Pd 1.59 5.50 10.94", "Pd 6.35 2.75 10.94", "Pd 1.59 0.00 10.94", "Pd -1.59 5.50 8.80", "Pd 3.18 2.75 8.80", "Pd 3.18 8.25 8.80", "Pd 0.79 4.12 8.71", "Pd 5.56 6.87 8.71", "Pd 0.79 1.38 8.71", "Pd -1.59 2.75 8.71", "Pd 0.79 6.88 8.71", "Pd -1.59 8.25 8.71", "Pd 5.56 1.37 8.71", "Pd 5.56 4.13 8.71", "Pd 3.18 5.50 8.71"]}, "notes_on_the_results": {"doubts": ["It's magnetic in r²SCAN+rVV10 (24.5 μB over all atoms) but hardly or not at all in RPBE, so that may be r²SCAN's known excess of magnetism.", "In r²SCAN+rVV10 the program warned of: unconfirmed state.", "In RPBE the program warned of: unconfirmed state.", "In rev-vdW-DF2 the program warned of: unconfirmed state.", "Of the starting surface: It's magnetic in r²SCAN+rVV10 (24.2 μB over all atoms) but hardly or not at all in RPBE, so that may be r²SCAN's known excess of magnetism."]}, "run_times": ["r²SCAN+rVV10 relaxation of the starting surface in our DFT code, with other functionals' single points (60 atoms): 1,795 s on 16 vCPUs (AMD EPYC).", "r²SCAN+rVV10 relaxations of a gas in our DFT code, with other functionals' single points, 6 runs (1 to 3 atoms): 29 to 2,171 s each on 8 vCPUs (AMD EPYC).", "relaxations with the treatment undone, on the learned potential PET-MAD-S (1.6): 26 s on 32 vCPUs (Intel Xeon 6975P-C).", "r²SCAN+rVV10 relaxations of the surfaces that products leave behind, in our DFT code, with other functionals' single points, 2 runs (59 to 60 atoms): 1,076 to 6,805 s each on 32 vCPUs (AMD EPYC, Intel Xeon).", "basin hopping on the learned potentials PET-MAD-XS and PET-MAD-S (1.6), 2 runs (63 atoms): 561 to 658 s each on 16 vCPUs (AMD EPYC).", "r²SCAN+rVV10 relaxations of a coverage's candidates in our DFT code, with other functionals' single points (63 atoms): 3,979 s on 32 vCPUs (AMD EPYC).", "relaxations with a learned potential, and not DFT, 3 runs (63 atoms): 1 s each on one shared H100."]}